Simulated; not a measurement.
{"formula": "YbC6", "space_group": "P6_3/mmc", "property": "relaxed structure and formation energy", "method": {"name": "r²SCAN", "program": "dft", "known_error": "On alloys and other crystals with few anions or none in our tests, it missed measured formation enthalpies by 0.05 eV per atom and volumes by 1.5% on average."}, "notes": ["A learned potential took the relaxation's first steps, and DFT finished it. No distortion of lower symmetry was looked for, except any that an order of spins or orbitals brings, so the crystal may be unstable against one.", "The values with spin–orbit coupling rest on a further run, with no atom moved. All the others leave it out.", "The hull is built from a list of measured and predicted phases of these elements, in the same method. Most of those were relaxed by a learned potential and then loosely by DFT, which in a few left the potential's cell as it was.", "The states at the Fermi level are averaged over about 0.1 eV.", "The formation energy is relative to fcc Yb and graphite.", "Our list of phases has no other structure of this formula, so none was compared.", "r²SCAN binds trivalent Yb too weakly, by about 0.6 eV for each Yb atom beyond its usual error, and divalent YbCl₂ by 0.4, in our tests against measurement. It also puts Yb's filled 4f levels too high, which narrows the gap of a compound of divalent Yb or closes it."], "values": {"formation_energy_eV_per_atom": -0.062, "energy_above_hull_meV_per_atom": 61, "cohesive_energy_eV_per_atom": 6.88, "band_gap_eV": 0.0, "states_at_fermi_level_per_eV_per_atom": 0.25, "unenhanced_sommerfeld_coefficient_mJ_per_K2_per_mol_of_atoms": 0.59, "density_g_per_cm3": 5.7, "volume_Å3_per_atom": 10.19, "magnetic_order": "none", "formation_energy_with_spin_orbit_eV_per_atom": -0.058, "band_gap_with_spin_orbit_eV": 0.0, "states_at_fermi_level_with_spin_orbit_per_eV_per_atom": 0.3, "dimensions_of_bonding": 3, "is_polar": false, "nearest_neighbours_Å": {"C–C": 1.44, "Yb–C": 2.63}, "neighbours": {"Yb": "12 C at 2.63 Å", "C": "3 C at 1.44 Å and 2 Yb at 2.63 Å"}, "lowest_mixture_of_other_formulas": [{"formula": "C", "share_of_atoms": 0.643}, {"formula": "Yb2C3", "space_group": "P2_1/c", "share_of_atoms": 0.357, "formation_energy_eV_per_atom": -0.347, "structure_is_by_analogy": true}], "energy_above_that_mixture_meV_per_atom": 61}, "structure": {"cell": {"a": 4.327, "c": 8.802}, "sites": [["Yb", "2c", "1/3", "2/3", 0.25], ["C", "12i", 0.3334, 0, 0]], "relaxed_in": "r²SCAN", "before_relaxation": {"source": "a calculated one from the Materials Project", "space_group": "P6_3/mmc", "cell": {"a": 4.342, "c": 8.766}, "sites": [["Yb", "2c", "1/3", "2/3", 0.25], ["C", "12i", 0.3333, 0, 0]]}}, "measured": ["The measured highest Raman-active phonon that isn't an LO mode is 1515 cm⁻¹, an in-plane carbon mode, raised by non-adiabatic effects, at room temperature, by Raman scattering, on an intercalated graphite flake (Dean et al., arXiv:0906.3609, 2009).", "The measured superconducting critical temperature is 6.5 K (quoted by Upton et al., arXiv:1009.3056, 2010)."], "notes_on_the_results": {"notes": ["The relaxed crystal is itself among the listed phases, one from the Materials Project, and the Materials Project or the COD lists a sample in its space group.", "No lower state came from starting with parallel or opposed spins."]}, "run_times": {"relaxation_and_ground_state": ["r²SCAN single point, 6 runs (14 atoms): from 8 s (256 k-points, light settings) to 59 s (256 k-points, spin-polarised, light settings) on 4 vCPUs (AMD EPYC), summing to 2.4 min.", "r²SCAN single point, 3 runs (28 atoms, 128 k-points, spin-polarised, light settings): 15 to 24 s each on 16 vCPUs (AMD EPYC), summing to 63 s.", "r²SCAN relaxation, 3 runs (14 atoms): from 13 s (405 k-points, 5 steps) to 20 s (324 k-points, 6 steps) on 16 vCPUs (AMD EPYC), summing to 49 s.", "r²SCAN single point with band energies (14 atoms, 405 k-points, bands at 147 k-points): 7 s on 16 vCPUs (AMD EPYC).", "r²SCAN single point with density of states (14 atoms, 196 k-points, 1,568-point k-mesh for the density of states): 6 s on 16 vCPUs (AMD EPYC).", "r²SCAN+SOC single point with density of states (14 atoms, 196 k-points, 1,568-point k-mesh for the density of states): 50 s on 16 vCPUs (AMD EPYC).", "Together these used 56 vCPU-minutes."]}}